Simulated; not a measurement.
{"formula": "Cd2ZnS3", "space_group": "Imm2", "property": "Bader charges", "method": {"name": "r²SCAN, with Bader's analysis of the density", "program": "our DFT code", "known_error": "In our tests on over 100 crystals, our DFT code's and VASP's mean charges of an element differed by 0.01 e in the median, and by about 0.3 e at most, in perchlorates, where our DFT code's match a calculation with all the electrons."}, "notes": ["A Bader charge is not an oxidation state: in a salt it's usually smaller, and in an alloy it also counts how the atoms share the space.", "Our own script averages the atoms' charges, and gives any maximum of the density on a bond between two like atoms of a non-metal or metalloid to those atoms.", "The remaining notes are on the crystal's structure and ground state.", "The gap in r²SCAN is typically 20 to 30% too narrow, by our tests."], "values": {"mean_charges_e": {"Cd": 0.93, "Zn": 0.97, "S": -0.95}, "mean_basin_volumes_Å3": {"Cd": 20.3, "Zn": 13.6, "S": 28.5}}, "structure": {"cell": {"a": 4.013, "b": 12.119, "c": 5.743}, "sites": [["Cd", "4d", 0, 0.3368, 0], ["Zn", "2a", 0, 0, 0.0013], ["S", "2b", 0, 0.5, 0.7219], ["S", "4d", 0, 0.1578, 0.7689]], "relaxed_in": "r²SCAN", "starting_structure": "a calculated one from the Alexandria database"}, "ground_state": {"method": "r²SCAN", "program": "our DFT code", "energy_above_hull_meV_per_atom": 12, "magnetic_order": "none"}, "run_times": {"this_property": ["Our DFT code, r²SCAN single point with Bader charges (6 atoms, 243 k-points): 10 s on 4 vCPUs (AMD EPYC)."]}}